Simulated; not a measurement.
{"formula": "MgAgSb", "space_group": "I-4c2", "property": "point defect", "of": {"defect": "interstitial Ag"}, "method": {"name": "DD-RSH-CAM supercell at one k-point, with the atoms held where r²SCAN left them after a search in PBEsol, and corrected for its size", "program": "VASP 6.6.1, with our DFT code for the band gap and the permittivities, and pydefect 0.10.1 for the correction"}, "notes": ["Charges from +3 to −1 were calculated, in a supercell of 96 atoms whose images lie 13.0 Å apart. There, at one mean-value k-point, away from Γ, VASP relaxed nine defect structures with PBEsol, and then, with r²SCAN, the best at each charge that the defect held. A relaxation stops, often at its first step in the second functional, once it is predicted to gain under 4 meV more in the first or 8 meV in the second, and that gain is counted. One that runs out of steps may have up to 50 meV left. The size correction (after Kumagai and Oba) uses a static permittivity of 31 to 32 by axis.", "Where Ag has a partly filled d or f shell, its levels are less sure, since its structures and spins come from semilocal functionals, and a hybrid too can misplace such a shell.", "Only its likeliest places were calculated, so a lower one may have been missed. Only the nearest neighbours are listed, so longer bonds may be left out.", "A shallow level's depth isn't the hybrid's own, since the model takes its mass and permittivity from the study in r²SCAN."], "caution": "Some of these results are doubtful; see the notes after them.", "structure": {"cell": {"a": 9.221, "c": 12.653}, "sites": [["Mg", "16i", 0.0276, 0.2809, 0.1133], ["Ag", "4a", 0, 0, 0.25], ["Ag", "4b", 0, 0, 0], ["Ag", "8e", 0.2801, 0.2801, 0.25], ["Sb", "16i", 0.0267, 0.2661, 0.3832]], "relaxed_in": "r²SCAN", "starting_structure": "a measured one from the Crystallography Open Database"}, "values": {"host_band_gap_eV": 0.15, "stable_charges": [1, 0], "transition_levels": [{"charges": "+1/0", "above_valence_band_eV": 0.15, "below_conduction_band_eV": 0.0, "kind": "shallow donor"}]}, "ground_state": {"method": "r²SCAN", "program": "our DFT code", "energy_above_hull_meV_per_atom": 23, "magnetic_order": "none"}, "notes_on_the_results": {"notes": ["VASP then ran DD-RSH-CAM on two of the defect's structures and on the perfect cell, with the atoms held. Those are the states that were stable in r²SCAN or might become so, with any other spin that lay lowest in PBEsol but that neither of the two could hold, and the hybrid hasn't tested any other charge. The valence-band top is the perfect cell's highest level, moved by r²SCAN's step from its k-point to the true top, and the gap of 0.2 eV is DD-RSH-CAM's by our DFT code. These values leave out spin–orbit coupling, which hardly changes the ground state's gap. DD-RSH-CAM's share of exact exchange falls from 100% at short range to 5% at long range, which is the inverse of the crystal's electronic permittivity, and is half way between at 0.4 Å.", "As the Fermi level rises through the gap, the defect's charge goes from +1 to 0. (+1/0) is shallow: no deeper state of its electron was found, and a hydrogen-like model with a calculated band mass of 0.27 free-electron masses binds it by under 0.01 eV. No negative state was found to be stable in the gap.", "Counting from the valence-band top, the study from r²SCAN's energies, in HSE06's gap of 0.3 eV, has (+1/0) shallow, under 0.01 eV from the conduction-band bottom by a hydrogen-like model.", "At a charge of +1, it has 4 Mg at 2.75 Å and 4 Sb at 2.78 Å.", "In DD-RSH-CAM some of the charge is in a band at a charge of 0, so that state is left out.", "These further numbers aren't settled. A state at a charge of 0 isn't counted, since some of the charge is in a band. If it is counted, then by DD-RSH-CAM's own states, at +1 and 0, (+1/0) lies 0.22 eV inside the conduction band. The energy of so spread an electron depends on the cell. At its one k-point, the perfect crystal's lowest empty level lies 0.38 eV above the conduction-band bottom, and the electron gains up to 0.07 eV by exchange with itself.", "Another form of this crystal is 3 meV per atom lower, so this one may be unstable to a distortion that this supercell can't hold.", "The remaining notes are on the crystal's structure and ground state.", "In r²SCAN, a gap as narrow as this crystal's is often half the real one, or less."], "on_the_method": {"known_error": "This sort of defect wasn't checked systematically, but donors' levels deeper than 0.1 eV were 0.4 eV from measured ones on average, and anion vacancies' 0.2 eV."}}, "run_times": {"this_property": ["Our DFT code, r²SCAN DFPT permittivity and Born charges with their ground state (24 atoms, 75 k-points, 8×8×8 k-mesh for the density and further k-points of its own for the field's response): 20 min on 16 vCPUs (Intel Xeon).", "Our DFT code, RPA@r²SCAN dielectric matrix at one q-point with its ground state (24 atoms, 1 k-point, 2,244 empty bands, 100 eV screening cutoff): 3.8 min on 16 vCPUs (Intel Xeon).", "Our DFT code, DD-RSH-CAM single point (24 atoms, 3×3×3 k-mesh): 4.5 min on 16 vCPUs (Intel Xeon).", "Our DFT code, DD-RSH-CAM's screened stand-in single point with band energies, 3 runs (24 atoms, 3×3×3 k-mesh): from 1.9 min (bands at 4 k-points) to 16 min (bands at 10 k-points) on 32 vCPUs, summing to 21 min.", "Our DFT code, r²SCAN single point (24 atoms, 16 k-points): 24 s on 4 vCPUs (Intel Xeon).", "Our DFT code, HSE06 single point with band energies, 3 runs (24 atoms, 3×3×3 k-mesh): from 3.2 min (bands at 4 k-points) to 5.4 min (bands at 10 k-points) on 32 vCPUs (Intel Xeon), summing to 14 min.", "Our DFT code, r²SCAN single point with band energies (24 atoms, 75 k-points, bands at 4 k-points): 71 s on 4 vCPUs (Intel Xeon).", "Our DFT code, r²SCAN DFPT Γ-point phonons, permittivity and Born charges with their ground state (24 atoms, 75 k-points, 8×8×8 k-mesh for the density and further k-points of its own for the field's response): 21 min on 16 vCPUs (Intel Xeon).", "pydefect, finite-size charge corrections, 10 runs: 1 to 2 s each on 4 vCPUs (AMD EPYC), summing to 18 s.", "Its runs, timed or not, include those on the perfect crystal, and the semilocal search for the defect's structures."]}}